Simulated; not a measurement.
{"formula": "CoAl2O4", "space_group": "Fd-3m", "property": "surface energy and band edges", "of": {"face": "(1 1 0)", "termination": "half a plane of Al, with O at 0.17 Å beneath it as cut"}, "method": {"name": "r²SCAN+U (U = 2.3 eV on Co) on a slab, with HSE06 for the band edges that are marked so", "program": "dft", "known_error": "Magnets with a gap are untested, and on ten faces of other crystals ionisation energies were on average 0.8 eV too low in r²SCAN and 0.4 eV off in HSE06, and up to 1.7 and 1.1 too low. No slab in those tests had a U."}, "notes": ["The slab was started in the crystal's magnetic order, and no other was tried at the face.", "The band edges are the crystal's own, and leave out the face's states in the gap.", "The moments are sizes, for each element's outermost atoms, however deep those lie. Each is within a sphere whose radius is about 0.4 of its atom's shortest bond, so a change in that bond at the face changes the value by that alone.", "The cut leaves half of one plane on each side, and a face that ends in a whole plane can have very different values.", "The cut breaks 12.9 Al–O (1.92 Å) and 8.6 Co–O (1.96 Å) bonds per nm², for the two new faces together.", "The slab is bare and stoichiometric. A learned potential (PET-OMat) chose its cut and starting positions, from which r²SCAN+U relaxed it, with its middle held. A reconstruction may have been missed.", "The remaining notes are on the crystal's structure and ground state.", "In our tests on oxides, the gap in r²SCAN with a U missed measured ones by 0.5 eV on average, and was about as often too wide as too narrow.", "r²SCAN+U can choose the wrong magnetic order, or give one to a crystal that really has none."], "caution": "Some of these results are doubtful; see the notes after them.", "structure": {"origin_choice": 2, "cell": {"a": 8.107}, "sites": [["Co", "8a", 0.125, 0.125, 0.125], ["Al", "16d", 0.5, 0.5, 0.5], ["O", "32e", 0.2647, 0.2647, 0.2647]], "relaxed_in": "r²SCAN+U (U = 2.3 eV on Co)", "starting_structure": "a calculated one from the Materials Project", "slab": {"atoms": 84, "thickness_A": 17.2, "surface_cell": {"a": 5.73, "b": 8.11, "gamma": 90.0}}}, "values": {"surface_energy_J_per_m2": 2.31, "ionisation_energy_eV": 6.25, "electron_affinity_eV": 2.21, "ionisation_energy_hse06_eV": 6.69, "electron_affinity_hse06_eV": 1.59, "gap_at_face_eV": 2.57, "filled_surface_states_above_valence_top_eV": 0.65, "empty_surface_states_below_conduction_bottom_eV": 0.82, "tensile_surface_stress_averaged_over_directions_N_per_m": 0.4, "outer_atoms_move_out_from_slab_middle_A": {"Al": -0.29}, "moment_within_spheres_of_topmost_atoms_μB": {"Co": 2.5}, "their_moment_within_spheres_in_the_crystal_μB": {"Co": 2.5}}, "ground_state": {"method": "r²SCAN+U", "program": "dft", "energy_above_hull_meV_per_atom": 0, "magnetic_order": "antiferromagnetic"}, "notes_on_the_results": {"notes": ["Relaxing forms new Al–O bonds of 1.80 Å in place of severed ones.", "It moves O atoms by up to 2.1 Å, so the values are of a face that has rearranged, and may no longer end as it was cut.", "In HSE06 the crystal and the slab may have their open shells in different states, so its band edges are less sure.", "In the slab's middle, the orbitals that have a U started from the crystal's own filling. Near its faces they went on from a thinner slab's, which had started from that too. The free atoms were slightly shaken. Some or all of the outer Co ions ended in another filling than the crystal's. The outer ions' other fillings weren't searched, and one may lie lower."]}, "run_times": {"this_property": ["The learned potential PET-OMat, first guess at the structure, which DFT may not use (14 atoms): 8 s on 4 vCPUs (Intel Xeon).", "The learned potential PET-OMat, screening and relaxations of candidate slabs, 5 runs: from 76 s (at most 96 atoms, 1 face) to 7.2 min (at most 200 atoms, 1 face) on 16 vCPUs, summing to 18 min.", "r²SCAN+U relaxation in a fixed cell, 8 runs (spin-polarised): from 18 s (14 atoms, 108 k-points, 5 steps) to 13 min (84 atoms, 6 k-points, cell with vacuum, 9 steps) on 16 vCPUs, summing to 25 min.", "r²SCAN+U single point, 6 runs (spin-polarised): from 20 s (14 atoms, 96 k-points) to 69 s (28 atoms, 72 k-points) on 4 vCPUs (AMD EPYC), summing to 3.5 min.", "r²SCAN+U single point, 17 runs (spin-polarised): from 32 s (84 atoms, 4 k-points, cell with vacuum) to 14 min (84 atoms, 70 k-points, cell with vacuum) on 16 vCPUs (AMD EPYC), summing to 63 min.", "r²SCAN+U single point, 2 runs (112 atoms, 60 k-points, spin-polarised, cell with vacuum): 14 to 16 min each on 32 vCPUs (AMD EPYC).", "r²SCAN+U single point with band energies, 2 runs (spin-polarised, cell with vacuum): 3.5 min (84 atoms, 12 k-points, bands at 29 k-points) and 8.3 min (140 atoms, 9 k-points, bands at 20 k-points) on 16 vCPUs (AMD EPYC).", "r²SCAN+U single point with band energies (14 atoms, 4×4×4 k-mesh, bands at 1 k-point, spin-polarised): 8 s on 4 vCPUs (AMD EPYC).", "HSE06 single point with band energies (14 atoms, 4×4×4 k-mesh, bands at 1 k-point, spin-polarised): 24 s on 16 vCPUs (AMD EPYC).", "HSE06 single point, unfinished (84 atoms, 4 k-points, spin-polarised, cell with vacuum): 13 h on 16 vCPUs (AMD EPYC).", "HSE06 single point (56 atoms, 6 k-points, spin-polarised, cell with vacuum): 3.0 h on 16 vCPUs (Intel Xeon).", "Together these used 295 vCPU-hours.", "These runs were for 7 cuts of its faces together."]}}